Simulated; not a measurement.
{"formula": "Lu(OH)2Br", "space_group": "Pnma", "property": "refractive index and optical absorption", "method": {"name": "r²SCAN+rVV10 by independent particles, moved to HSE06's gap, without excitons, local fields, phonons or spin–orbit coupling", "program": "dft", "known_error": "In our tests on 54 crystals with direct gaps over 1.2 eV, it missed the refractive index measured below the gap by 3% on average, while Abbe numbers were about a quarter too high, and absorption near the edge was often only half the measured."}, "notes": ["Local fields would lower the index and the absorption most for light polarised perpendicular to its layers. In our tests on four layered semiconductors, that index less the one within the layers was 0.2 to 0.6 too high, so a large birefringence may be half the real one, and a small one many times too small or of the wrong sign.", "r²SCAN puts lutetium's filled 4f level too high, so it may form the valence top here or mix into it, where a real crystal's doesn't.", "The remaining notes are on the crystal's structure and ground state.", "The gap in r²SCAN+rVV10 is typically 20 to 30% too narrow, by our tests."], "caution": "Some of these results are doubtful; see the notes after them.", "values": {"refractive_index_at_long_wavelengths": 1.91, "electronic_permittivity": 3.65, "refractive_index_at_589_nm": 1.94, "refractive_index_at_589_nm_by_polarisation": {"along a": 1.97, "along b": 1.96, "along c": 1.89}, "birefringence_at_long_wavelengths": 0.075, "birefringence_at_589_nm": 0.079, "abbe_number": 44, "onset_of_direct_absorption_at_1_per_μm_eV": 5.76, "onset_above_band_gap_eV": 0.34, "onset_of_direct_absorption_at_10_per_μm_eV": 6.16, "direct_absorption_at_589_nm_per_μm": 0, "efficiency_of_an_ideal_solar_cell_0.5_μm_thick_by_direct_absorption_percent": 0.0}, "structure": {"cell": {"a": 13.178, "b": 3.564, "c": 6.178}, "sites": [["Lu", "4c", 0.0497, 0.25, 0.2494], ["O", "4c", 0.0426, 0.25, 0.6312], ["O", "4c", 0.4236, 0.25, 0.5009], ["H", "4c", 0.1113, 0.25, 0.6879], ["H", "4c", 0.3535, 0.25, 0.4527], ["Br", "4c", 0.2884, 0.25, 0.8973]], "relaxed_in": "r²SCAN+rVV10", "starting_structure": "a guess, made by putting other elements into another crystal's structure, and relaxing or resizing it with learned potentials"}, "ground_state": {"method": "r²SCAN+rVV10", "program": "dft", "energy_above_hull_meV_per_atom": 0, "magnetic_order": "none"}, "notes_on_the_results": {"notes": ["Every transition is moved up by 0.87 eV, which makes the least direct gap 5.42 eV, as in HSE06. That is also its band gap.", "The transition across r²SCAN+rVV10's least direct gap, at Γ, is forbidden or nearly so: its Kane energy 2|p|²/m is under 0.01 eV. The first transition at that point whose mean Kane energy is 1 eV or more lies 0.32 eV higher.", "Direct absorption that is under 1 per μm, but can still matter in a thick piece, begins at the least direct gap of 5.42 eV.", "Some polarisation reaches 1 per μm at 5.73 eV, and at 6.28 eV all of them do, a spread of 0.55 eV. By axis, it is first reached at 6.28 eV along a, 5.76 eV along b and 5.73 eV along c.", "Up to 12 eV, the mean ε₂, smoothed by 0.1 eV, has peaks of 0.95 at 6.3 eV and 5.9 at 8.6 eV.", "Spin–orbit coupling, which is left out, narrows the least direct gap by 0.18 eV, and may move the onsets by as much.", "The onsets share the error of HSE06's gap. In our tests on crystals other than halides to which it gave 4 to 6 eV, HSE06 missed 14 measured band gaps by 0.4 eV on average, nearly always too narrow, and 28 edges of absorption by as much, either way."]}, "run_times": {"this_property": ["HSE06 single point with band energies (24 atoms, 24 k-points, bands at 2 k-points): 40 s on 16 vCPUs (Intel Xeon).", "r²SCAN+rVV10 single point with independent-particle optics (24 atoms, 64 k-points, 178 bands, k·p interpolation between the k-points): 6.9 min on 4 vCPUs (Intel Xeon).", "r²SCAN+rVV10 single point with independent-particle optics (24 atoms, 64 k-points, 1 k-point for the optics, 63 empty bands): 95 s on 4 vCPUs (Intel Xeon).", "Together these used 45 vCPU-minutes."]}}